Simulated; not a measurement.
{"formula": "K2MgInCl6", "space_group": "R-3m", "property": "electric field gradients and quadrupole couplings", "method": {"name": "r²SCAN+rVV10", "program": "dft", "known_error": "In our tests on 74 crystals, 83 quadrupole couplings of various elements lay typically 10% from the measured ones, and within 25% four times in five, though small ones can be far off."}, "notes": ["The gradients are for atoms at rest. Vzz is the tensor's principal value of largest size. A coupling is the size of eQVzz/h, for the isotope's tabulated quadrupole moment Q (Stone, IAEA, INDC(NDS)-0833, 2021). A site's number counts its element's sites in the structure's order.", "Spin–orbit coupling is left out, which can move the gradients at and beside In. In our tests it moved some heavy elements' by next to nothing, and Bi's in Bi₂Se₃ by over half.", "The remaining notes are on the crystal's structure and ground state.", "The gap of a halide in r²SCAN+rVV10 is typically 25 to 35% too narrow, by our tests."], "structure": {"cell": {"a": 7.072, "c": 40.797}, "sites": [["K", "6c", 0, 0, 0.1168], ["K", "6c", 0, 0, 0.2719], ["Mg", "6c", 0, 0, 0.4177], ["In", "3a", 0, 0, 0], ["In", "3b", 0, 0, 0.5], ["Cl", "18h", 0.1621, 0.8379, 0.4623], ["Cl", "18h", 0.1687, 0.8313, 0.6099]], "relaxed_in": "r²SCAN+rVV10", "starting_structure": "a calculated one from the Alexandria database"}, "values": {"sites": {"K1": {"Vzz_1e21_V_per_m2": -0.49, "asymmetry": 0.0, "isotope": "39K", "quadrupole_coupling_size_MHz": 0.721, "highest_NQR_line_MHz": 0.361}, "K2": {"Vzz_1e21_V_per_m2": 1.34, "asymmetry": 0.0, "isotope": "39K", "quadrupole_coupling_size_MHz": 1.96, "highest_NQR_line_MHz": 0.98}, "Mg": {"Vzz_1e21_V_per_m2": 0.89, "asymmetry": 0.0, "isotope": "25Mg", "quadrupole_coupling_size_MHz": 4.27, "highest_NQR_line_MHz": 1.28}, "In1": {"Vzz_1e21_V_per_m2": -4.19, "asymmetry": 0.0, "isotope": "115In", "quadrupole_coupling_size_MHz": 78.2, "highest_NQR_line_MHz": 13.0}, "In2": {"Vzz_1e21_V_per_m2": -2.28, "asymmetry": 0.0, "isotope": "115In", "quadrupole_coupling_size_MHz": 42.6, "highest_NQR_line_MHz": 7.1}, "Cl1": {"Vzz_1e21_V_per_m2": 9.69, "asymmetry": 0.47, "Vzz_axis": "towards a neighbouring In", "isotope": "35Cl", "quadrupole_coupling_size_MHz": 19.1, "highest_NQR_line_MHz": 9.93}, "Cl2": {"Vzz_1e21_V_per_m2": 4.73, "asymmetry": 0.43, "Vzz_axis": "at 18° to its shortest bond (to Mg)", "isotope": "35Cl", "quadrupole_coupling_size_MHz": 9.35, "highest_NQR_line_MHz": 4.81}}}, "ground_state": {"method": "r²SCAN+rVV10", "program": "dft", "energy_above_hull_meV_per_atom": 95, "magnetic_order": "none"}, "notes_on_the_results": {"notes": ["By Löwdin's projections, Cl1's p orbital along the axis of Vzz holds 1.73 electrons, and the two across it 1.93 each on average; Cl2's p orbital along the axis of Vzz holds 1.84 electrons, and the two across it 1.94 each on average. These counts move charge from anions to cations, so they compare only between sites with like neighbours, and to about 0.03 electron. In our tests an imbalance of under 0.2 electron followed the gradient poorly."]}, "run_times": {"this_property": ["r²SCAN+rVV10 single point with electric field gradients (20 atoms, 81 k-points): 6 s on 16 vCPUs (AMD EPYC).", "r²SCAN+rVV10 single point (20 atoms, 81 k-points): 41 s on 16 vCPUs (AMD EPYC).", "Together these used 13 vCPU-minutes."]}}